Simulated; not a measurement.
{"series": "Al0.67Sc0.33N with n B on cation sites, in a cell of 48 formula units, stress-free", "what_changes": "the number n", "about": "These values are gathered from the members' own records, and the series may have further members that aren't given here. A pair of members is compared in the methods that have both. The methods disagree on it if two put it in opposite orders, each by more than any stated margin, and it's otherwise too close to tell if one is within that margin. Signs are counted likewise. A percentage is null where the mean size is within the margin. Agreement between methods doesn't show that they're right.", "quantities": [{"quantity": "the rock salt phase's energy over the wurtzite phase's, in meV per formula unit", "methods_and_checks": ["DFT, from structures that the learned potential PET-MAD proposed. Each semilocal functional has its own relaxations, and any other method is a single point on those of r²SCAN+rVV10. Rock salt's cations are always quasi-random. The nearest checks against measurements follow, for r²SCAN+rVV10. The dopant's share past which rock salt is lower than wurtzite, against where it first appears in films: 33% off on 4 values (mark 25%). This missed our marks. It's 49% against 35 to 40% in AlScN, 37% against 58% in ZnMgO, and 19% against 30% in AlCrN."], "members": [{"member": "n = 0 (Al32Sc16N48)", "r²SCAN+rVV10": 101.9, "r²SCAN": 147.4, "PBEsol": 26.4, "LDA": 3.3, "HSE06": 109.0}, {"member": "n = 1 (Al31Sc16BN48)", "r²SCAN+rVV10": 111.9, "r²SCAN": 155.2, "PBEsol": 38.8, "LDA": 17.0, "HSE06": 119.3}, {"member": "n = 2 (Al30Sc16B2N48)", "r²SCAN+rVV10": 112.0, "r²SCAN": 152.8, "PBEsol": 43.7, "LDA": 23.5, "HSE06": 119.6}, {"member": "n = 4 (Al28Sc16B4N48)", "r²SCAN+rVV10": 161.5, "r²SCAN": 198.7, "PBEsol": 95.4, "LDA": 77.1, "HSE06": 171.3}, {"member": "n = 6 (Al26Sc16B6N48)", "r²SCAN+rVV10": 133.4, "r²SCAN": 168.4, "PBEsol": 73.7, "LDA": 55.5, "HSE06": 143.4}, {"member": "n = 8 (Al24Sc16B8N48)", "note": "Its own record lists a doubt. In r²SCAN, the rock salt phase distorted past our own limit of 0.40 Å rms.", "r²SCAN+rVV10": 121.0, "PBEsol": 77.6, "LDA": 65.2, "HSE06": 128.8}], "agreement": {"margin": 2.0, "all methods": {"on_each_member's_sign": {"agree": 6, "disagree": 0}, "on_each_pair's_order": {"agree": 13, "disagree": 2}}, "PBEsol against r²SCAN+rVV10": {"on_each_member's_sign": {"agree": 6, "disagree": 0}, "on_each_pair's_order": {"agree": 13, "disagree": 1, "too_close_to_tell": 1}, "mean_difference": -64.4, "mean_absolute_difference_as_percent_of_the_mean_size": 52.1, "mean_absolute_difference_in_changes_between_members_as_percent_of_their_mean_size": 54.6}, "LDA against r²SCAN+rVV10": {"on_each_member's_sign": {"agree": 6, "disagree": 0}, "on_each_pair's_order": {"agree": 13, "disagree": 1, "too_close_to_tell": 1}, "mean_difference": -83.4, "mean_absolute_difference_as_percent_of_the_mean_size": 67.4, "mean_absolute_difference_in_changes_between_members_as_percent_of_their_mean_size": 72.4}, "HSE06 against r²SCAN+rVV10": {"on_each_member's_sign": {"agree": 6, "disagree": 0}, "on_each_pair's_order": {"agree": 14, "disagree": 0, "too_close_to_tell": 1}, "mean_difference": 8.28, "mean_absolute_difference_as_percent_of_the_mean_size": 6.7, "mean_absolute_difference_in_changes_between_members_as_percent_of_their_mean_size": 5.9}, "r²SCAN against r²SCAN+rVV10": {"on_each_member's_sign": {"agree": 5, "disagree": 0}, "on_each_pair's_order": {"agree": 9, "disagree": 0, "too_close_to_tell": 1}, "mean_difference": 40.4, "mean_absolute_difference_as_percent_of_the_mean_size": 32.5, "mean_absolute_difference_in_changes_between_members_as_percent_of_their_mean_size": 19.3}}}, {"quantity": "the wurtzite phase's gap, in eV", "methods_and_checks": ["DFT, from structures that the learned potential PET-MAD proposed. Each semilocal functional has its own relaxations, and any other method is a single point on those of r²SCAN+rVV10. The gap counts a defect's level. The nearest checks against measurements follow. The HSE06 gap, against AlScN, AlBN, AlYN and ZnMgO films: 12% off on 13 values (mark 10%); the changes are 39% off; 7 of 8 go the right way. This missed our marks."], "members": [{"member": "n = 0 (Al32Sc16N48)", "r²SCAN+rVV10": 3.7, "r²SCAN": 3.75, "PBEsol": 3.19, "LDA": 3.14, "HSE06": 4.58}, {"member": "n = 1 (Al31Sc16BN48)", "r²SCAN+rVV10": 3.25, "r²SCAN": 3.27, "PBEsol": 2.84, "LDA": 2.81, "HSE06": 4.1}, {"member": "n = 2 (Al30Sc16B2N48)", "r²SCAN+rVV10": 3.09, "r²SCAN": 3.09, "PBEsol": 2.71, "LDA": 2.69, "HSE06": 3.95}, {"member": "n = 4 (Al28Sc16B4N48)", "r²SCAN+rVV10": 2.78, "r²SCAN": 2.79, "PBEsol": 2.35, "LDA": 2.32, "HSE06": 3.64}, {"member": "n = 6 (Al26Sc16B6N48)", "r²SCAN+rVV10": 2.58, "r²SCAN": 2.59, "PBEsol": 2.19, "LDA": 2.14, "HSE06": 3.43}, {"member": "n = 8 (Al24Sc16B8N48)", "r²SCAN+rVV10": 2.53, "r²SCAN": 2.51, "PBEsol": 2.22, "LDA": 2.2, "HSE06": 3.39}], "agreement": {"margin": 0.03, "all methods": {"on_each_member's_sign": {"agree": 6, "disagree": 0}, "on_each_pair's_order": {"agree": 14, "disagree": 1}}, "r²SCAN against r²SCAN+rVV10": {"on_each_member's_sign": {"agree": 6, "disagree": 0}, "on_each_pair's_order": {"agree": 15, "disagree": 0}, "mean_difference": 0.0117, "mean_absolute_difference_as_percent_of_the_mean_size": 0.6, "mean_absolute_difference_in_changes_between_members_as_percent_of_their_mean_size": 5.0}, "PBEsol against r²SCAN+rVV10": {"on_each_member's_sign": {"agree": 6, "disagree": 0}, "on_each_pair's_order": {"agree": 14, "disagree": 0, "too_close_to_tell": 1}, "mean_difference": -0.405, "mean_absolute_difference_as_percent_of_the_mean_size": 13.6, "mean_absolute_difference_in_changes_between_members_as_percent_of_their_mean_size": 14.3}, "LDA against r²SCAN+rVV10": {"on_each_member's_sign": {"agree": 6, "disagree": 0}, "on_each_pair's_order": {"agree": 14, "disagree": 1}, "mean_difference": -0.438, "mean_absolute_difference_as_percent_of_the_mean_size": 14.7, "mean_absolute_difference_in_changes_between_members_as_percent_of_their_mean_size": 16.3}, "HSE06 against r²SCAN+rVV10": {"on_each_member's_sign": {"agree": 6, "disagree": 0}, "on_each_pair's_order": {"agree": 15, "disagree": 0}, "mean_difference": 0.86, "mean_absolute_difference_as_percent_of_the_mean_size": 28.8, "mean_absolute_difference_in_changes_between_members_as_percent_of_their_mean_size": 2.2}}}, {"quantity": "the barrier to uniform reversal by the layered hexagonal structure, in meV per formula unit", "methods_and_checks": ["DFT, from structures that the learned potential PET-MAD proposed. Each semilocal functional has its own relaxations, and any other method is a single point on those of r²SCAN+rVV10. A barrier is its top over the starting state, so it leaves out the larger climb from any lower structure on the way. Barriers have no measured values. The nearest checks against measurements follow, for r²SCAN+rVV10. The steepest slope of a uniform reversal's energy against its polarisation, in stress-free cells, against alloy films' coercive fields: 4.0 times as large on 9 values (mark 50%). This missed our marks. In clamped AlScN it's 6 times. Films switch by nuclei and moving walls. That slope's relative changes, against those of coercive fields: the changes are 39% off; 12 of 14 go the right way. This met our marks."], "members": [{"member": "n = 0 (Al32Sc16N48)", "r²SCAN+rVV10": 81.8, "r²SCAN": 91.2, "PBEsol": 52.7, "LDA": 46.0, "HSE06": 80.3}, {"member": "n = 1 (Al31Sc16BN48)", "r²SCAN+rVV10": 95.3, "r²SCAN": 104.5, "PBEsol": 65.5, "LDA": 58.8, "HSE06": 94.2}, {"member": "n = 2 (Al30Sc16B2N48)", "r²SCAN+rVV10": 113.1, "r²SCAN": 121.7, "PBEsol": 81.5, "LDA": 75.0, "HSE06": 113.1}, {"member": "n = 4 (Al28Sc16B4N48)", "r²SCAN+rVV10": 123.0, "r²SCAN": 130.8, "PBEsol": 93.5, "LDA": 81.0, "HSE06": 124.2}, {"member": "n = 6 (Al26Sc16B6N48)", "r²SCAN+rVV10": 166.8, "r²SCAN": 173.6, "PBEsol": 159.1, "LDA": 148.4, "HSE06": 169.7}, {"member": "n = 8 (Al24Sc16B8N48)", "r²SCAN+rVV10": 191.8, "r²SCAN": 197.1, "PBEsol": 156.9, "LDA": 154.8, "HSE06": 195.7}], "agreement": {"margin": 2.0, "all methods": {"on_each_member's_sign": {"agree": 6, "disagree": 0}, "on_each_pair's_order": {"agree": 14, "disagree": 1}}, "r²SCAN against r²SCAN+rVV10": {"on_each_member's_sign": {"agree": 6, "disagree": 0}, "on_each_pair's_order": {"agree": 15, "disagree": 0}, "mean_difference": 7.85, "mean_absolute_difference_as_percent_of_the_mean_size": 6.1, "mean_absolute_difference_in_changes_between_members_as_percent_of_their_mean_size": 3.7}, "PBEsol against r²SCAN+rVV10": {"on_each_member's_sign": {"agree": 6, "disagree": 0}, "on_each_pair's_order": {"agree": 14, "disagree": 1}, "mean_difference": -27.1, "mean_absolute_difference_as_percent_of_the_mean_size": 21.1, "mean_absolute_difference_in_changes_between_members_as_percent_of_their_mean_size": 18.6}, "LDA against r²SCAN+rVV10": {"on_each_member's_sign": {"agree": 6, "disagree": 0}, "on_each_pair's_order": {"agree": 15, "disagree": 0}, "mean_difference": -34.6, "mean_absolute_difference_as_percent_of_the_mean_size": 26.9, "mean_absolute_difference_in_changes_between_members_as_percent_of_their_mean_size": 16.2}, "HSE06 against r²SCAN+rVV10": {"on_each_member's_sign": {"agree": 6, "disagree": 0}, "on_each_pair's_order": {"agree": 15, "disagree": 0}, "mean_difference": 0.9, "mean_absolute_difference_as_percent_of_the_mean_size": 1.4, "mean_absolute_difference_in_changes_between_members_as_percent_of_their_mean_size": 5.2}}}, {"quantity": "the barrier on the lowest free path found, in meV per formula unit", "methods_and_checks": ["DFT, from structures that the learned potential PET-MAD proposed. Each semilocal functional has its own relaxations, and any other method is a single point on those of r²SCAN+rVV10. A barrier is its top over the starting state, so it leaves out the larger climb from any lower structure on the way. On a free path the rows of atoms needn't reverse in step, so its barrier depends on the cell's size. The main method is r²SCAN+rVV10. The other methods have only the saddle that is highest in the main one. Barriers have no measured values. The nearest checks against measurements follow, for r²SCAN+rVV10. The steepest slope of a uniform reversal's energy against its polarisation, in stress-free cells, against alloy films' coercive fields: 4.0 times as large on 9 values (mark 50%). This missed our marks. In clamped AlScN it's 6 times. Films switch by nuclei and moving walls. That slope's relative changes, against those of coercive fields: the changes are 39% off; 12 of 14 go the right way. This met our marks."], "members": [{"member": "n = 0 (Al32Sc16N48)", "r²SCAN+rVV10": 60.0, "r²SCAN": 58.1, "PBEsol": 56.9, "HSE06": 56.9}, {"member": "n = 1 (Al31Sc16BN48)", "r²SCAN+rVV10": 55.1, "r²SCAN": 53.4, "PBEsol": 51.8, "LDA": 52.4, "HSE06": 51.5}, {"member": "n = 2 (Al30Sc16B2N48)", "r²SCAN+rVV10": 50.4, "r²SCAN": 46.8, "PBEsol": 49.6, "LDA": 52.4, "HSE06": 45.4}, {"member": "n = 4 (Al28Sc16B4N48)", "r²SCAN+rVV10": 52.1, "r²SCAN": 49.7, "PBEsol": 49.1, "LDA": 50.6, "HSE06": 48.4}, {"member": "n = 6 (Al26Sc16B6N48)", "note": "Its own record lists a doubt. In LDA no saddle was found near the free path's top, so it has no value there.", "r²SCAN+rVV10": 63.8, "r²SCAN": 63.0, "PBEsol": 56.3, "HSE06": 61.6}, {"member": "n = 8 (Al24Sc16B8N48)", "r²SCAN+rVV10": 57.7, "r²SCAN": 56.4, "PBEsol": 48.2, "LDA": 48.2, "HSE06": 59.0}]}, {"quantity": "the polarisation that reverses by the layered hexagonal structure, in μC/cm²", "methods_and_checks": ["DFT, from structures that the learned potential PET-MAD proposed. Each semilocal functional has its own relaxations, and any other method is a single point on those of r²SCAN+rVV10. The nearest checks against measurements follow, for r²SCAN+rVV10. The polarisation, against the remanent one of AlScN, AlBN, AlYN, AlGdN, GaScN and ZnMgO films: 7% off on 15 values (mark 10%); the changes are 37% off; 6 of 6 go the right way. This met our marks."], "members": [{"member": "n = 0 (Al32Sc16N48)", "r²SCAN+rVV10": 110.5, "r²SCAN": 111.3, "PBEsol": 108.4, "LDA": 108.6}, {"member": "n = 1 (Al31Sc16BN48)", "r²SCAN+rVV10": 109.6, "r²SCAN": 110.4, "PBEsol": 107.5, "LDA": 107.6}, {"member": "n = 2 (Al30Sc16B2N48)", "r²SCAN+rVV10": 108.6, "r²SCAN": 109.5, "PBEsol": 106.0, "LDA": 106.1}, {"member": "n = 4 (Al28Sc16B4N48)", "r²SCAN+rVV10": 99.0, "r²SCAN": 100.2, "PBEsol": 96.5, "LDA": 96.3}, {"member": "n = 6 (Al26Sc16B6N48)", "r²SCAN+rVV10": 100.0, "r²SCAN": 101.0, "PBEsol": 99.7, "LDA": 98.8}, {"member": "n = 8 (Al24Sc16B8N48)", "r²SCAN+rVV10": 102.6, "r²SCAN": 103.5, "PBEsol": 99.9, "LDA": 100.0}], "agreement": {"margin": 0.3, "all methods": {"on_each_member's_sign": {"agree": 6, "disagree": 0}, "on_each_pair's_order": {"agree": 14, "disagree": 0, "too_close_to_tell": 1}}, "r²SCAN against r²SCAN+rVV10": {"on_each_member's_sign": {"agree": 6, "disagree": 0}, "on_each_pair's_order": {"agree": 15, "disagree": 0}, "mean_difference": 0.933, "mean_absolute_difference_as_percent_of_the_mean_size": 0.9, "mean_absolute_difference_in_changes_between_members_as_percent_of_their_mean_size": 2.8}, "PBEsol against r²SCAN+rVV10": {"on_each_member's_sign": {"agree": 6, "disagree": 0}, "on_each_pair's_order": {"agree": 14, "disagree": 0, "too_close_to_tell": 1}, "mean_difference": -2.05, "mean_absolute_difference_as_percent_of_the_mean_size": 2.0, "mean_absolute_difference_in_changes_between_members_as_percent_of_their_mean_size": 15.1}, "LDA against r²SCAN+rVV10": {"on_each_member's_sign": {"agree": 6, "disagree": 0}, "on_each_pair's_order": {"agree": 15, "disagree": 0}, "mean_difference": -2.15, "mean_absolute_difference_as_percent_of_the_mean_size": 2.0, "mean_absolute_difference_in_changes_between_members_as_percent_of_their_mean_size": 10.9}}}]}